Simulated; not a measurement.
{"material": "amorphous SiO₂/largely crystalline HfO₂ with an oxide layer of 75% Dy and 25% Ba", "family": "dipole layers between amorphous silica and largely crystalline hafnia", "design": {"dopant": "Dy", "codopant": "Ba", "share": 25}, "added_cations_1e14_per_cm2": {"Ba": 1.81, "Dy": 5.44}, "method": "Learned potentials made this structure. NEP89 quenched the two films, and PET-MAD relaxed them, and then, with every mass set to 25 u, melted the middle of the stack at 5000 K, held it at 3200 K for 4.5 ps, cooled it to 1400 K in 9 ps and then to 100 K, and relaxed it. r²SCAN in our DFT code at 500 eV (PAW, Γ point, dipole correction) then relaxed it for up to 12 steps, towards 0.12 eV/Å. Atoms tagged 0 stayed where the potentials put them, and those tagged 2 moved as one body. The undoped stacks' and crystalline oxides' values were calculated beforehand in our DFT code, with the same PAW files. A threshold shift is the vacuum step of a blank, which is the same stack with a layer of HfO₂, less this stack's. The learned potential is poor for open 4f shells, so it melted Y in place of Dy, and only the DFT relaxation tells the two apart. There Dy is trivalent, with its 4f electrons held in the core, so their levels are left out of the gap.", "check_against_measurements": "This method missed its check: for six elements, differences between mean shifts were 0.32 V off, where 0.25 was allowed and predicting no change gives 0.44. That supports a large change's direction, and not its size. The other quantities are unchecked. No measured shift was compared for Ba. Measured with Dy alone, in other stacks: about −0.25 V from a 1 nm cap, of which an unknown share reached the interface (Van Elshocht et al., Journal of Vacuum Science and Technology B 27, 209, 2009).", "limits": "There is no silicon channel, gate metal or fixed charge, and the layer was put at the interface by hand. The potentials have no explicit long-range electrostatics. PET-MAD's energies favour large dipoles more than r²SCAN's do, so it probably exaggerates differences between layers. The slab's free faces can set its gap. The melt's height is fixed by an assumed volume for each oxide, which the added thickness mostly repeats.", "note": "This is one small glass. Its step scatters from glass to glass by 0.6 to 1.2 V, depending on the layer, so only the mean of many is a prediction. A state's shares are as our DFT code divides it among the atoms, and another division would give other shares.", "caution": "Some of these results are doubtful; see the notes after them.", "zero_of_the_shifts": "The blank only adds HfO₂ to HfO₂, which should shift nothing, yet its vacuum step lies 0.26 ± 0.05 V from that of the stack with no layer, for an unknown cause. So the zero of these shifts is unsure by about that much, and those from the blank were mostly more negative than the measured ones.", "threshold_shift_of_all_cells_V": {"mean": -0.667, "standard_error": 0.075, "cells": 128, "mean_from_the_stack_with_no_layer": -0.402}, "r2SCAN": {"vacuum_step_hafnia_less_silica_eV": -0.795, "slab_gap_eV": 4.36, "highest_filled_state_shares": {"Si": 0.0, "O": 0.94, "Hf": 0.04, "Dy": 0.01, "Ba": 0.0}, "lowest_empty_state_shares": {"Si": 0.0, "O": 0.4, "Hf": 0.6, "Dy": 0.0, "Ba": 0.0}, "threshold_shift_V": -1.51, "largest_force_left_eV_per_angstrom": 0.115, "dopants": {"Ba": {"effective_coordination_number": 3.67, "oxygen_bond_angstrom": 2.583, "share_of_its_oxygens_on_Si": 1.0, "share_of_its_oxygens_on_Hf": 0.14}, "Dy": {"effective_coordination_number": 5.4, "oxygen_bond_angstrom": 2.249, "share_of_its_oxygens_on_Si": 0.53, "share_of_its_oxygens_on_Hf": 0.63}}, "Si_O_Si_bridges": 38, "oxygens_on_one_Si": 20, "O_O_bonds": 0}, "structure_from_the_learned_potentials": {"cell_angstrom": [10.5, 10.5, 29.0], "elements": "Si O Si Si Si O O Si O O Si O O O O O Si O Si O O O O Si O Si Si O O O O Si O O O Si Si Si O O O Si Si Si Si O Si O O O O O O Si O O Si O O O O O O O O O Si O O Si O O Hf Hf O O O O Hf O Hf O O O O O O O Hf O O O O Hf Hf O O O Hf Hf O O Hf Hf O O O Hf O O O O O O O Hf Hf O Hf O O O O O O O O Hf O Hf O Hf Hf O O Hf O Hf O Hf O Hf Hf O O Dy Ba O Dy O Dy O O Dy Dy O O Dy O O O O Ba", "tags": "0001010000011000011101010110001101000011101101101010110000110100111010112122212111221112112122221221222122112211222122111122111212112112212211111111111111111111111", "positions_angstrom": [[4.517, 4.554, 5.993], [3.075, 4.313, 6.686], [4.161, 9.939, 6.01], [5.264, 0.09, 11.032], [8.043, 7.101, 6.076], [4.044, 0.641, 10.083], [4.951, 3.144, 5.336], [3.866, 0.668, 8.491], [1.1, 3.578, 8.353], [8.564, 9.489, 8.441], [5.426, 1.963, 6.353], [6.276, 9.933, 9.93], [1.584, 6.046, 12.214], [9.339, 2.092, 8.081], [1.422, 2.11, 6.246], [8.844, 5.83, 5.479], [1.598, 0.598, 6.826], [4.62, 9.501, 12.118], [3.053, 9.086, 12.646], [7.796, 7.926, 10.428], [9.036, 8.365, 6.138], [4.083, 6.282, 11.385], [6.899, 2.22, 6.919], [7.824, 7.334, 11.937], [2.257, 0.732, 8.305], [5.474, 5.654, 10.858], [7.841, 9.457, 9.92], [7.51, 6.721, 7.573], [4.508, 1.939, 7.707], [8.569, 0.456, 6.184], [2.125, 2.342, 18.275], [3.96, 5.145, 15.295], [5.689, 4.797, 7.1], [6.75, 6.052, 11.894], [2.621, 10.382, 5.79], [6.006, 6.187, 7.872], [9.541, 4.578, 6.194], [8.461, 1.982, 6.7], [7.399, 8.455, 13.063], [5.752, 6.279, 9.421], [8.671, 10.362, 10.948], [9.264, 9.726, 6.974], [0.097, 6.15, 12.907], [3.128, 6.128, 12.668], [1.624, 3.633, 6.8], [3.615, 4.927, 13.664], [8.971, 1.713, 17.061], [5.227, 0.574, 5.538], [9.38, 6.9, 12.115], [0.638, 4.596, 5.935], [8.772, 2.67, 18.449], [5.017, 7.252, 7.151], [5.839, 3.219, 14.4], [3.768, 10.208, 17.246], [9.304, 4.631, 7.828], [4.519, 5.859, 5.002], [5.155, 7.275, 5.525], [0.322, 10.137, 7.019], [9.834, 3.501, 10.317], [2.021, 9.05, 11.481], [6.736, 7.377, 5.141], [0.342, 7.111, 14.21], [4.384, 8.617, 5.103], [4.37, 9.854, 7.649], [6.032, 1.225, 11.848], [0.636, 2.163, 12.25], [9.963, 3.21, 11.99], [8.979, 3.137, 5.678], [9.556, 10.098, 14.037], [10.008, 3.449, 8.713], [10.132, 4.581, 12.876], [3.368, 7.587, 13.441], [3.744, 2.903, 22.478], [1.872, 6.637, 19.716], [8.987, 1.492, 21.993], [3.746, 1.531, 23.952], [1.997, 4.021, 22.176], [0.13, 8.917, 16.251], [0.245, 2.906, 22.473], [9.069, 8.022, 18.301], [5.4, 1.09, 19.894], [8.4, 6.477, 14.955], [5.493, 1.492, 21.992], [3.742, 6.791, 23.923], [3.819, 2.641, 20.248], [0.289, 7.971, 20.294], [7.454, 5.466, 19.954], [1.999, 9.278, 22.164], [5.615, 6.706, 19.811], [2.36, 4.93, 18.8], [7.245, 4.351, 23.997], [5.572, 2.417, 18.181], [3.741, 4.349, 23.998], [0.248, 8.161, 22.444], [5.493, 5.499, 23.562], [8.993, 4.018, 22.181], [7.548, 4.74, 17.157], [3.75, 9.587, 23.982], [8.997, 0.236, 23.57], [9.2, 8.351, 14.926], [5.492, 4.019, 22.186], [0.247, 4.351, 23.991], [7.247, 8.158, 22.448], [6.973, 6.377, 16.254], [0.244, 6.791, 23.916], [5.49, 6.746, 21.97], [3.74, 0.091, 20.324], [6.961, 3.892, 18.828], [5.502, 9.276, 22.167], [1.997, 6.751, 21.966], [7.299, 8.585, 15.92], [5.143, 10.271, 18.169], [7.242, 1.533, 23.954], [0.249, 9.588, 23.982], [0.246, 1.532, 23.943], [0.304, 9.136, 18.298], [3.749, 8.158, 22.446], [7.242, 6.791, 23.925], [9.013, 1.237, 19.949], [1.614, 7.619, 18.022], [7.273, 0.186, 19.823], [6.092, 0.377, 14.536], [8.989, 6.747, 21.967], [7.251, 9.588, 23.988], [3.74, 7.419, 20.167], [10.3, 2.374, 16.486], [9.16, 0.26, 17.844], [1.996, 5.499, 23.555], [2.655, 5.863, 15.871], [7.242, 2.905, 22.479], [10.437, 5.522, 19.488], [5.658, 1.936, 15.796], [8.994, 5.499, 23.557], [5.142, 4.89, 19.048], [7.21, 2.625, 20.423], [5.5, 0.237, 23.571], [2.0, 1.494, 21.991], [8.983, 6.798, 19.893], [8.997, 9.276, 22.165], [2.0, 0.237, 23.568], [3.948, 8.892, 16.292], [3.742, 3.569, 18.328], [2.102, 1.084, 19.881], [2.303, 10.207, 18.038], [7.6, 1.684, 16.276], [6.478, 3.321, 12.446], [1.348, 1.366, 14.684], [2.789, 9.888, 14.004], [7.184, 9.244, 18.121], [3.854, 1.039, 16.29], [7.933, 0.383, 12.989], [6.177, 7.278, 17.977], [8.532, 2.56, 12.457], [5.412, 8.91, 14.538], [0.42, 3.709, 18.407], [5.267, 6.169, 15.264], [5.402, 4.082, 10.824], [2.037, 7.846, 15.679], [4.184, 3.832, 16.276], [0.231, 2.601, 20.315], [7.187, 8.001, 20.327], [0.272, 0.083, 19.817], [0.682, 0.289, 10.509]]}, "structure_after_r2SCAN": {"cell_angstrom": [10.5, 10.5, 29.0], "elements": "Si O Si Si Si O O Si O O Si O O O O O Si O Si O O O O Si O Si Si O O O O Si O O O Si Si Si O O O Si Si Si Si O Si O O O O O O Si O O Si O O O O O O O O O Si O O Si O O Hf Hf O O O O Hf O Hf O O O O O O O Hf O O O O Hf Hf O O O Hf Hf O O Hf Hf O O O Hf O O O O O O O Hf Hf O Hf O O O O O O O O Hf O Hf O Hf Hf O O Hf O Hf O Hf O Hf Hf O O Dy Ba O Dy O Dy O O Dy Dy O O Dy O O O O Ba", "tags": "0001010000011000011101010110001101000011101101101010110000110100111010112122212111221112112122221221222122112211222122111122111212112112212211111111111111111111111", "positions_angstrom": [[4.517, 4.554, 5.993], [3.075, 4.313, 6.686], [4.161, 9.939, 6.01], [5.324, -0.169, 10.981], [8.043, 7.101, 6.076], [4.133, 0.513, 10.068], [4.951, 3.144, 5.336], [3.866, 0.668, 8.491], [1.1, 3.578, 8.353], [8.564, 9.489, 8.441], [5.426, 1.963, 6.353], [6.285, 9.56, 9.918], [1.743, 5.65, 12.055], [9.339, 2.092, 8.081], [1.422, 2.11, 6.246], [8.844, 5.83, 5.479], [1.598, 0.598, 6.826], [4.668, 9.28, 12.09], [3.128, 8.7, 12.507], [8.055, 7.679, 10.298], [9.036, 8.365, 6.138], [4.233, 5.787, 11.268], [6.899, 2.22, 6.919], [8.025, 7.015, 11.779], [2.257, 0.732, 8.305], [5.67, 5.358, 10.7], [7.884, 9.243, 9.912], [7.51, 6.721, 7.573], [4.508, 1.939, 7.707], [8.569, 0.456, 6.184], [2.44, 1.93, 18.024], [4.2, 4.808, 15.112], [5.689, 4.797, 7.1], [6.939, 5.748, 11.732], [2.621, 10.382, 5.79], [6.006, 6.187, 7.872], [9.541, 4.578, 6.194], [8.461, 1.982, 6.7], [7.546, 8.102, 12.896], [5.789, 6.279, 9.415], [8.66, 10.153, 10.964], [9.264, 9.726, 6.974], [0.276, 5.781, 12.791], [3.276, 5.731, 12.533], [1.624, 3.633, 6.8], [3.775, 4.522, 13.516], [9.302, 1.285, 16.738], [5.227, 0.574, 5.538], [9.568, 6.53, 11.98], [0.638, 4.596, 5.935], [9.062, 2.247, 18.114], [5.017, 7.252, 7.151], [6.058, 2.717, 14.137], [4.068, 9.825, 16.967], [9.304, 4.631, 7.828], [4.519, 5.859, 5.002], [5.155, 7.275, 5.525], [0.322, 10.137, 7.019], [9.839, 3.452, 10.315], [2.217, 8.596, 11.25], [6.736, 7.377, 5.141], [0.595, 6.75, 14.055], [4.384, 8.617, 5.103], [4.37, 9.854, 7.649], [6.167, 0.937, 11.762], [0.812, 1.877, 12.006], [10.121, 2.927, 11.898], [8.979, 3.137, 5.678], [9.759, 9.651, 13.737], [10.008, 3.449, 8.713], [10.328, 4.222, 12.879], [3.565, 7.21, 13.266], [4.066, 2.457, 22.199], [2.187, 6.231, 19.43], [9.309, 1.046, 21.713], [4.068, 1.085, 23.673], [2.319, 3.575, 21.896], [0.366, 8.562, 16.035], [0.567, 2.46, 22.194], [9.365, 7.578, 18.028], [5.715, 0.657, 19.621], [8.651, 6.08, 14.668], [5.814, 1.046, 21.713], [4.064, 6.344, 23.644], [4.153, 2.196, 19.969], [0.592, 7.55, 20.026], [7.788, 5.036, 19.659], [2.321, 8.831, 21.885], [5.924, 6.258, 19.543], [2.682, 4.515, 18.544], [7.566, 3.905, 23.717], [5.912, 1.998, 17.875], [4.063, 3.902, 23.719], [0.57, 7.715, 22.165], [5.814, 5.053, 23.283], [9.315, 3.572, 21.902], [7.802, 4.273, 16.833], [4.072, 9.141, 23.703], [9.319, -0.21, 23.291], [9.464, 7.982, 14.71], [5.814, 3.573, 21.907], [0.568, 3.905, 23.712], [7.569, 7.711, 22.169], [7.264, 5.943, 15.993], [0.566, 6.345, 23.637], [5.812, 6.3, 21.691], [4.062, -0.344, 20.037], [7.287, 3.469, 18.548], [5.824, 8.829, 21.888], [2.319, 6.304, 21.687], [7.585, 8.157, 15.705], [5.458, 9.885, 17.863], [7.564, 1.087, 23.674], [0.571, 9.142, 23.703], [0.568, 1.086, 23.664], [0.579, 8.722, 18.061], [4.07, 7.712, 22.166], [7.564, 6.345, 23.645], [9.306, 0.831, 19.658], [1.913, 7.244, 17.767], [7.578, -0.241, 19.568], [6.257, -0.11, 14.434], [9.31, 6.301, 21.688], [7.573, 9.142, 23.708], [4.058, 6.987, 19.901], [10.661, 1.934, 16.212], [9.426, -0.146, 17.576], [2.318, 5.053, 23.276], [2.942, 5.573, 15.701], [7.564, 2.458, 22.2], [10.76, 5.117, 19.174], [5.96, 1.514, 15.602], [9.316, 5.052, 23.278], [5.463, 4.435, 18.827], [7.548, 2.201, 20.133], [5.821, -0.21, 23.292], [2.322, 1.048, 21.711], [9.306, 6.364, 19.624], [9.319, 8.83, 21.886], [2.322, -0.209, 23.289], [4.234, 8.533, 15.988], [4.047, 3.159, 18.086], [2.418, 0.644, 19.603], [2.617, 9.801, 17.77], [8.006, 1.261, 15.816], [6.696, 3.009, 12.188], [1.862, 1.258, 14.448], [2.615, 9.43, 13.83], [7.481, 8.793, 17.899], [4.116, 0.69, 16.055], [8.071, 0.16, 13.054], [6.448, 6.84, 17.707], [8.716, 2.25, 12.388], [5.722, 8.371, 14.301], [0.735, 3.285, 18.134], [5.544, 5.781, 14.994], [5.764, 3.809, 10.459], [2.278, 7.569, 15.449], [4.448, 3.48, 16.049], [0.517, 2.19, 20.023], [7.499, 7.569, 20.036], [0.572, -0.326, 19.552], [0.688, -0.196, 10.501]]}, "notes_on_the_results": {"known_limit": "Where our DFT code holds a lanthanide's 4f shell in the core, it uses pslibrary's PAW files with an added f projector. That projector was set by agreement with VASP, so a repeat in VASP isn't wholly independent. "}, "run_times": ["melt and quench of 2 cells with the learned potential PET-MAD, 64 runs (163 atoms): 2,041 to 4,757 s each on 4 vCPUs (AMD EPYC, Intel Xeon).", "r²SCAN relaxation in our DFT code, 128 runs (163 atoms): 119 to 1,450 s each on 16 vCPUs (AMD EPYC, Intel Xeon).", "HSE06 single point in our DFT code, 4 runs (163 atoms): 458 to 1,595 s each on 16 vCPUs (AMD EPYC, Intel Xeon)."]}